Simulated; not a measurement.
{"material": "Ir(111) on NiSi(210) (MnP structure)", "family": "metal films on ceramics with which they would react", "design": {"metal": "Ir(111)", "substrate": "NiSi(210)"}, "interface": "Ir(111) on NiSi(210) (MnP structure)", "metal_structure": "fcc", "model": "A clean film on a clean face, at 0 K. It is strained to a common cell with at least six of its atoms to a layer, and never to a smaller one or a multiple of that, even where the two lattices match, so it usually meets the face at many different sites. The work of adhesion is the work to part them, or twice the metal's surface energy if that is less. The contact angle follows from it by the Young–Dupré equation.", "method": "r²SCAN+rVV10 with PAW at 450 eV, in the DFT code. The learned potential PET-MAD searched for the face's reconstruction and the film's placing, and DFT relaxed the lowest that it found, with the ceramic's lower half held and the film's outer layers rigid. There is no dipole correction. Each material's crystal and surface energy, and an insulator's band edges, were calculated once beforehand, and aren't among this design's timed runs.", "check_against_measurements": {"summary": "This method failed its check. On 45 pairs that would react, changes in the work of adhesion were 1.3 J/m² from those of liquid drops, mostly read at second hand, where 0.45 was allowed and predicting none gives 0.94. Under half of the large changes had the right sign. The drops' works were divided by 0.78, for temperature. A real drop lies on the products of its reaction, while this film lies on the unreacted crystal. The angle was not scored, and the height and any barrier are unchecked.", "properties": {}}, "work_of_adhesion_J_per_m2": 4.04, "work_to_part_J_per_m2": 4.04, "work_to_part_before_sides_relax_J_per_m2": 4.54, "work_to_part_by_PET_MAD_J_per_m2": 3.39, "given_back_as_sides_relax_J_per_m2": {"film": 0.24, "ceramic": 0.27}, "contact_angle_degrees": 67, "metal_surface_energy_J_per_m2": 2.91, "ceramic_surface_energy_mean_of_both_faces_J_per_m2": 2.23, "first_layer_above_highest_ceramic_atom_angstrom": 1.65, "first_layer_to_nearest_ceramic_atom": {"Ir–Si": {"least_angstrom": 2.3, "mean_angstrom": 2.43, "film_atoms": 14, "film_atoms_near_the_least": 14, "near_means_within_angstrom": 0.35}, "Ir–Ni": {"least_angstrom": 2.4, "mean_angstrom": 2.71, "film_atoms": 14, "film_atoms_near_the_least": 10, "near_means_within_angstrom": 0.35}}, "in_the_top_angstrom_of_a_cell_of_the_bare_face": "2 Si and 2 Ni", "area_angstrom2": 93.3, "film_principal_strains": [0.066, -0.0184], "angle_as_laid_between_film_shortest_in_plane_bond_and_face_shortest_repeat_degrees": 0.0, "k_mesh": [5, 2, 1], "crystals": ["NiSi is indexed in Pnma, with a = 5.106 Å, b = 3.337 Å, c = 5.549 Å, as DFT relaxed it. It started from the Crystallography Open Database's entry 2300558, which PET-MAD relaxed first."], "structure_relaxed_by_PET_MAD": {"cell_angstrom": [[0.0, 5.549, 0.0], [-16.806, 0.0, 0.0], [0.0, 0.0, 28.797]], "elements": ["Si", "Si", "Si", "Si", "Ni", "Ni", "Ni", "Ni", "Ni", "Ni", "Ni", "Ni", "Si", "Si", "Si", "Si", "Si", "Si", "Si", "Si", "Ni", "Ni", "Ni", "Ni", "Ni", "Ni", "Ni", "Ni", "Si", "Si", "Si", "Si", "Si", "Si", "Si", "Si", "Ni", "Ni", "Ni", "Ni", "Ni", "Ni", "Ni", "Ni", "Si", "Si", "Si", "Si", "Si", "Si", "Si", "Si", "Ni", "Ni", "Ni", "Ni", "Ni", "Ni", "Ni", "Ni", "Si", "Si", "Si", "Si", "Si", "Si", "Si", "Si", "Ni", "Ni", "Ni", "Ni", "Ni", "Ni", "Ni", "Ni", "Si", "Si", "Si", "Si", "Ir", "Ir", "Ir", "Ir", "Ir", "Ir", "Ir", "Ir", "Ir", "Ir", "Ir", "Ir", "Ir", "Ir", "Ir", "Ir", "Ir", "Ir", "Ir", "Ir", "Ir", "Ir", "Ir", "Ir", "Ir", "Ir", "Ir", "Ir", "Ir", "Ir", "Ir", "Ir", "Ir", "Ir", "Ir", "Ir", "Ir", "Ir", "Ir", "Ir", "Ir", "Ir", "Ir", "Ir", "Ir", "Ir", "Ir", "Ir", "Ir", "Ir", "Ir", "Ir", "Ir", "Ir", "Ir", "Ir"], "positions_angstrom": [[-2.655, 2.029, 5.5], [-11.058, 2.029, 5.5], [-6.857, 0.744, 5.5], [-15.26, 0.744, 5.5], [-4.656, 1.026, 5.808], [-13.059, 1.026, 5.808], [-0.455, 1.747, 5.809], [-8.858, 1.747, 5.809], [-5.926, 4.63, 6.818], [-14.329, 4.63, 6.818], [-1.725, 3.692, 6.818], [-10.128, 3.692, 6.818], [-7.805, 3.372, 6.86], [-16.208, 3.372, 6.86], [-3.604, 4.95, 6.86], [-12.006, 4.95, 6.86], [-5.48, 2.402, 7.312], [-13.883, 2.402, 7.312], [-1.278, 0.37, 7.312], [-9.682, 0.37, 7.312], [-7.364, 1.062, 7.772], [-15.767, 1.062, 7.772], [-3.162, 1.711, 7.771], [-11.566, 1.711, 7.771], [-0.192, 4.503, 8.78], [-8.595, 4.503, 8.78], [-4.393, 3.82, 8.78], [-12.796, 3.82, 8.78], [-2.095, 3.237, 9.03], [-10.498, 3.237, 9.03], [-6.296, 5.085, 9.03], [-14.699, 5.085, 9.03], [-8.058, 2.309, 9.457], [-16.462, 2.309, 9.457], [-3.857, 0.465, 9.457], [-12.26, 0.465, 9.457], [-1.559, 1.045, 9.715], [-9.962, 1.045, 9.715], [-5.76, 1.729, 9.715], [-14.164, 1.729, 9.715], [-2.811, 4.5, 10.754], [-11.216, 4.516, 10.832], [-7.026, 3.81, 10.807], [-15.42, 3.82, 10.807], [-4.732, 3.25, 11.049], [-13.108, 3.215, 11.065], [-0.53, 5.078, 11.06], [-8.916, 5.105, 11.056], [-2.354, 2.273, 11.506], [-10.664, 2.342, 11.511], [-6.528, 0.465, 11.496], [-14.88, 0.477, 11.533], [-4.292, 1.08, 11.712], [-12.558, 1.042, 11.742], [-0.002, 1.72, 11.715], [-8.436, 1.703, 11.826], [-5.448, 4.497, 12.843], [-13.819, 4.501, 12.814], [-1.314, 3.795, 12.818], [-9.567, 3.861, 12.831], [-7.261, 3.146, 13.059], [-15.709, 3.174, 13.051], [-3.147, 5.189, 12.913], [-11.456, 5.186, 13.152], [-4.99, 2.442, 14.437], [-13.353, 2.15, 13.606], [-0.802, 0.455, 13.514], [-9.067, 0.639, 14.024], [-6.726, 1.048, 13.709], [-15.33, 1.036, 13.813], [-2.726, 1.708, 13.753], [-10.97, 1.821, 13.75], [-7.799, 4.486, 14.689], [-16.541, 4.431, 14.657], [-3.293, 3.963, 14.665], [-12.278, 3.75, 14.673], [-1.072, 2.666, 14.912], [-10.013, 3.679, 15.057], [-5.343, 5.295, 14.925], [-14.255, 4.999, 15.055], [-6.381, 4.395, 16.794], [-6.298, 7.13, 16.445], [-8.794, 5.984, 16.574], [-11.278, 4.957, 16.705], [-8.544, 8.57, 16.715], [-11.13, 7.645, 16.571], [-13.534, 6.519, 16.74], [-15.969, 5.351, 16.807], [-13.555, 9.145, 16.81], [-15.987, 8.073, 16.539], [-18.349, 6.775, 16.73], [-3.88, 5.576, 16.704], [-18.379, 9.658, 16.712], [-3.95, 8.339, 16.746], [-4.746, 4.262, 18.923], [-4.754, 7.029, 18.916], [-7.166, 5.875, 18.906], [-9.551, 4.669, 18.877], [-7.136, 8.623, 18.992], [-9.547, 7.438, 18.895], [-11.956, 6.302, 18.946], [-14.356, 5.101, 18.947], [-11.936, 9.058, 18.931], [-14.384, 7.877, 18.959], [-16.786, 6.724, 18.928], [-19.173, 5.484, 18.998], [-16.764, 9.467, 18.918], [-19.152, 8.25, 18.933], [-3.158, 4.126, 21.083], [-3.158, 6.901, 21.083], [-5.559, 5.712, 21.083], [-7.96, 4.523, 21.083], [-5.559, 8.486, 21.083], [-7.96, 7.297, 21.083], [-10.361, 6.108, 21.083], [-12.762, 4.919, 21.083], [-10.361, 8.882, 21.083], [-12.762, 7.694, 21.083], [-15.162, 6.504, 21.083], [-17.563, 5.315, 21.083], [-15.162, 9.279, 21.083], [-17.563, 8.09, 21.083], [-6.359, 4.39, 23.297], [-6.359, 7.165, 23.297], [-8.76, 5.976, 23.297], [-11.161, 4.787, 23.297], [-8.76, 8.75, 23.297], [-11.161, 7.561, 23.297], [-13.562, 6.372, 23.297], [-15.963, 5.183, 23.297], [-13.562, 9.147, 23.297], [-15.963, 7.958, 23.297], [-18.364, 6.769, 23.297], [-3.958, 5.58, 23.297], [-18.364, 9.543, 23.297], [-3.958, 8.354, 23.297]]}, "structure_relaxed_by_DFT": {"cell_angstrom": [[0.0, 5.549, 0.0], [-16.806, 0.0, 0.0], [0.0, 0.0, 28.797]], "elements": ["Si", "Si", "Si", "Si", "Ni", "Ni", "Ni", "Ni", "Ni", "Ni", "Ni", "Ni", "Si", "Si", "Si", "Si", "Si", "Si", "Si", "Si", "Ni", "Ni", "Ni", "Ni", "Ni", "Ni", "Ni", "Ni", "Si", "Si", "Si", "Si", "Si", "Si", "Si", "Si", "Ni", "Ni", "Ni", "Ni", "Ni", "Ni", "Ni", "Ni", "Si", "Si", "Si", "Si", "Si", "Si", "Si", "Si", "Ni", "Ni", "Ni", "Ni", "Ni", "Ni", "Ni", "Ni", "Si", "Si", "Si", "Si", "Si", "Si", "Si", "Si", "Ni", "Ni", "Ni", "Ni", "Ni", "Ni", "Ni", "Ni", "Si", "Si", "Si", "Si", "Ir", "Ir", "Ir", "Ir", "Ir", "Ir", "Ir", "Ir", "Ir", "Ir", "Ir", "Ir", "Ir", "Ir", "Ir", "Ir", "Ir", "Ir", "Ir", "Ir", "Ir", "Ir", "Ir", "Ir", "Ir", "Ir", "Ir", "Ir", "Ir", "Ir", "Ir", "Ir", "Ir", "Ir", "Ir", "Ir", "Ir", "Ir", "Ir", "Ir", "Ir", "Ir", "Ir", "Ir", "Ir", "Ir", "Ir", "Ir", "Ir", "Ir", "Ir", "Ir", "Ir", "Ir", "Ir", "Ir"], "positions_angstrom": [[-2.655, 2.029, 5.5], [-11.058, 2.029, 5.5], [-6.857, 0.744, 5.5], [-15.26, 0.744, 5.5], [-4.656, 1.026, 5.808], [-13.059, 1.026, 5.808], [-0.455, 1.747, 5.809], [-8.858, 1.747, 5.809], [-5.926, 4.63, 6.818], [-14.329, 4.63, 6.818], [-1.725, 3.692, 6.818], [-10.128, 3.692, 6.818], [-7.805, 3.372, 6.86], [-16.208, 3.372, 6.86], [-3.604, 4.95, 6.86], [-12.006, 4.95, 6.86], [-5.48, 2.402, 7.312], [-13.883, 2.402, 7.312], [-1.278, 0.37, 7.312], [-9.682, 0.37, 7.312], [-7.364, 1.062, 7.772], [-15.767, 1.062, 7.772], [-3.162, 1.711, 7.771], [-11.566, 1.711, 7.771], [-0.192, 4.503, 8.78], [-8.595, 4.503, 8.78], [-4.393, 3.82, 8.78], [-12.796, 3.82, 8.78], [-2.095, 3.237, 9.03], [-10.498, 3.237, 9.03], [-6.296, 5.085, 9.03], [-14.699, 5.085, 9.03], [-8.058, 2.309, 9.457], [-16.462, 2.309, 9.457], [-3.857, 0.465, 9.457], [-12.26, 0.465, 9.457], [-1.559, 1.045, 9.715], [-9.962, 1.045, 9.715], [-5.76, 1.729, 9.715], [-14.164, 1.729, 9.715], [-2.809, 4.504, 10.746], [-11.203, 4.523, 10.82], [-7.021, 3.804, 10.795], [-15.404, 3.807, 10.801], [-4.729, 3.248, 11.044], [-13.092, 3.204, 11.049], [-0.512, 5.083, 11.038], [-8.906, 5.118, 11.035], [-2.359, 2.284, 11.494], [-10.678, 2.334, 11.502], [-6.538, 0.464, 11.484], [-14.884, 0.467, 11.526], [-4.305, 1.085, 11.71], [-12.58, 1.038, 11.747], [0.0, 1.722, 11.703], [-8.435, 1.707, 11.818], [-5.436, 4.509, 12.811], [-13.82, 4.471, 12.784], [-1.3, 3.821, 12.78], [-9.544, 3.855, 12.785], [-7.237, 3.149, 13.023], [-15.699, 3.159, 13.039], [-3.134, 5.205, 12.901], [-11.433, 5.188, 13.116], [-5.013, 2.452, 14.396], [-13.358, 2.125, 13.679], [-0.809, 0.462, 13.497], [-9.083, 0.612, 13.952], [-6.73, 1.061, 13.698], [-15.337, 1.012, 13.795], [-2.724, 1.739, 13.699], [-10.981, 1.82, 13.725], [-7.797, 4.481, 14.642], [-16.53, 4.434, 14.627], [-3.348, 3.968, 14.628], [-12.258, 3.769, 14.623], [-1.122, 2.728, 14.876], [-10.023, 3.671, 14.984], [-5.362, 5.304, 14.891], [-14.248, 4.969, 14.993], [-6.41, 4.443, 16.757], [-6.302, 7.188, 16.447], [-8.787, 6.01, 16.492], [-11.258, 4.951, 16.664], [-8.579, 8.639, 16.683], [-11.128, 7.666, 16.549], [-13.528, 6.524, 16.622], [-15.972, 5.386, 16.757], [-13.547, 9.154, 16.748], [-16.013, 8.134, 16.541], [-18.346, 6.778, 16.652], [-3.883, 5.564, 16.663], [-18.376, 9.685, 16.681], [-3.917, 8.329, 16.694], [-4.74, 4.262, 18.855], [-4.76, 7.036, 18.838], [-7.182, 5.903, 18.843], [-9.551, 4.682, 18.809], [-7.118, 8.618, 18.906], [-9.553, 7.454, 18.822], [-11.956, 6.323, 18.856], [-14.33, 5.102, 18.87], [-11.947, 9.084, 18.863], [-14.389, 7.864, 18.862], [-16.802, 6.746, 18.857], [-19.183, 5.513, 18.913], [-16.753, 9.482, 18.853], [-19.153, 8.264, 18.867], [-3.152, 4.124, 21.004], [-3.152, 6.899, 21.004], [-5.553, 5.71, 21.004], [-7.954, 4.52, 21.004], [-5.553, 8.484, 21.004], [-7.954, 7.295, 21.004], [-10.354, 6.106, 21.004], [-12.755, 4.917, 21.004], [-10.354, 8.88, 21.004], [-12.755, 7.691, 21.004], [-15.156, 6.502, 21.004], [-17.557, 5.313, 21.004], [-15.156, 9.277, 21.004], [-17.557, 8.088, 21.004], [-6.353, 4.388, 23.217], [-6.353, 7.163, 23.217], [-8.754, 5.974, 23.217], [-11.155, 4.785, 23.217], [-8.754, 8.748, 23.217], [-11.155, 7.559, 23.217], [-13.556, 6.37, 23.217], [-15.956, 5.181, 23.217], [-13.556, 9.144, 23.217], [-15.956, 7.956, 23.217], [-18.357, 6.766, 23.217], [-3.952, 5.577, 23.217], [-18.357, 9.541, 23.217], [-3.952, 8.352, 23.217]]}, "notes_on_the_results": {"warnings": ["By PET-MAD's energies of known phases, these two would react, by 0.23 eV an atom. This is their contact before any new phase has grown."]}, "run_times": ["search of a film's placings with PET-MAD (136 atoms): 116 s on 16 vCPUs (AMD EPYC).", "r²SCAN+rVV10 relaxation of a slab, 5 runs (56 to 136 atoms): 51 to 836 s each on 16 vCPUs (AMD EPYC)."]}